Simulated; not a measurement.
{"property": "XPS core-level shifts at a defect", "host": "Hf₀.₅Zr₀.₅O₂ in hafnia's polar orthorhombic form, with Hf and Zr in alternate (001) planes", "formula": "HfZrO4", "space_group": "Pc", "defect": "Ga on a site of Hf next to Si on a site of Hf", "symbol": "Ga_Hf–Si_Hf(-1)", "charge": -1, "series": ["Core-level shifts of Ga in Hf₀.₅Zr₀.₅O₂ in hafnia's polar orthorhombic form, with Hf and Zr in alternate (001) planes", "Core-level shifts of Si in Hf₀.₅Zr₀.₅O₂ in hafnia's polar orthorhombic form, with Hf and Zr in alternate (001) planes", "Core-level shifts of the host's atoms around a guest on a site of Hf next to Si on a site of Hf in Hf₀.₅Zr₀.₅O₂ in hafnia's polar orthorhombic form, with Hf and Zr in alternate (001) planes"], "method": "Every value is calculated by DFT, and not measured, in the plane-wave PAW program VASP 6.6.1. The cell has 144 sites, on a lattice from r²SCAN in our DFT code, with one mean-value k-point, a cutoff of 410 eV, a finer grid for the density than usual and the PAW files Ga_d_GW, Hf_sv_GW, O, Si_GW and Zr_sv. The start is the lowest state of this charge in an earlier search of many sites, shapes and spins, in r²SCAN and HSE06. Its relaxation is in the meta-GGA r²SCAN, as a closed shell. That state's bonds, charges and core levels are used to choose at most three atoms, within 5.5 Å of the defect. On that structure, r²SCAN, the screened hybrid HSE06 and the GGA PBEsol give each one's binding energy as the difference of two total energies (ΔSCF), without and with a whole core hole. Its electron leaves the cell, the valence electrons relax, and the atoms and the other core electrons are held. The hole has no spin, and there is no spin–orbit coupling. Such an energy holds a constant of the PAW file, so only its shift is given, from a reference in the same supercell. Our own code aligns each cell with the perfect one by its far atoms' core levels, and takes out the potential of a charged defect's images, as Kumagai and Oba's point charges (Phys. Rev. B 89, 195205) in the crystal's calculated static permittivity. Bader charges are from critic2, with the smooth valence density summed in the whole density's basins, so they can differ from all-electron ones. The warm-ups start from neutral atoms' density, which in a charged cell draws a harmless warning from VASP's mixer (BRMIX).", "definitions": "A positive shift is to a higher binding energy. It's that between two peaks of one sample, with one Fermi level, in the limit of few defects. A defect that moves the Fermi level also moves all the peaks together, which isn't counted. A charged defect's own potential is counted, with no screening by free carriers or by a nearby defect of the other sign. The initial-state part is from the Kohn–Sham core level in the ground state, and the screening part is the rest, which is negative where the electrons screen the hole better than at the reference. The final state is the one that an SCF with a closed shell reached, and there are no satellites, widths or intensities. Few atoms lie beside a dilute defect, so a shift doesn't show that its peak could be seen. A small v is a vacancy.", "lab_check": "This method missed its lab check, whose mark was a mean miss of 25%. On 36 shifts of a host's atom with one or two known bonds changed, r²SCAN's mean miss was 0.63 eV, or 56% of the measured shifts' mean size (59% in HSE06 and 52% in PBEsol). Of the 34 that were measured at 0.3 eV or more, it gave 33 the right sign and 1 almost no shift, but it gave the smaller shift of Si–H in silicon the wrong sign. All are lines of O, C, Si, Ge or As, so no metal's line was checked, and none was measured at a lone defect in a bulk crystal. They are of the same bond at a surface, at an interface or in a film, where its strain, screening and charge differ. Our shift was too large in 13 of the 14 where our defect was charged (mostly O–H), and too small in 15 of the 22 where it was neutral. On 6 shifts between two forms of a guest, mostly in heavily doped or implanted samples, r²SCAN's mean miss was 2.55 eV (89%), with every sign right. Most of that miss is from two shifts in SiO₂ between forms of opposite charge, which it made about 2.5 times too large.", "known_error": "In our tests in r²SCAN, a cell about twice as large moved 35 shifts at 16 charged defects by a mean 0.02 eV (1.5% of their mean size) and at most 0.08, and 12 shifts at 6 neutral ones by a mean 0.04 eV (6%) and at most 0.15, at a deep defect in silicon. A cutoff of 600 eV with harder PAW files for the light elements moved 20 shifts by a mean 0.01 eV (0.7%). Like atoms' core levels in the perfect cells differ by up to 0.04 eV, and mostly by under 0.01, so a shift of under 0.1 eV means little. Searching 61 defects again, with three times the random moves, found a lower state at 7 of their 183 stable charges (4%).", "notes": ["In our tests on a few gas molecules, the frozen core of this PAW file for Si made Si 2p shifts about 10% larger than all-electron ΔSCF's in PySCF with bonds to F or Cl, and about 20% with bonds to O."], "lines": [{"line": "Ga 2p", "atom": "Ga1", "which": "the defect's own Ga", "neighbours_in_r²SCAN": "6 O at 1.93 to 2.07 Å", "Bader_charge_in_r²SCAN_e": 2.0, "against": "the line of Ga_Hf(-1) in the same crystal", "shift_eV": {"r²SCAN": -0.03, "HSE06": -0.03, "PBEsol": -0.02}, "agreement_between_methods": "The three methods agree that it's within 0.1 eV of zero. They span 0.01 eV.", "parts_in_r²SCAN_eV": {"initial_state": -0.08, "screening": 0.05}, "alignment_and_images_included_in_r²SCAN_eV": -0.03, "reference_sites_in_r²SCAN": [{"neighbours": "6 O at 1.95 to 2.25 Å", "Bader_charge_e": 1.98}]}, {"line": "Si 2p", "atom": "Si2", "which": "the defect's own Si", "neighbours_in_r²SCAN": "4 O at 1.64 to 1.69 Å", "Bader_charge_in_r²SCAN_e": 3.18, "against": "the line of Si_Hf(0) in the same crystal", "shift_eV": {"r²SCAN": -0.38, "HSE06": -0.4, "PBEsol": -0.37}, "agreement_between_methods": "The three methods agree on the sign. They span 0.03 eV, or 8% of their mean size.", "parts_in_r²SCAN_eV": {"initial_state": -0.34, "screening": -0.04}, "alignment_and_images_included_in_r²SCAN_eV": -0.18, "reference_sites_in_r²SCAN": [{"neighbours": "4 O at 1.62 to 1.71 Å and 1 Zr at 2.93 Å", "Bader_charge_e": 3.19}]}, {"line": "O 1s", "atom": "O4", "which": "the O whose bonds the defect changes most, or one of several such, which is on or near a site of its own, 1.7 Å from the nearest part of the defect", "neighbours_in_r²SCAN": "1 Si at 1.66 Å, 1 Ga at 1.93 Å and 1 Zr at 2.23 Å", "Bader_charge_in_r²SCAN_e": -1.48, "against": "the line of O on the same kind of site in the perfect crystal", "shift_eV": {"r²SCAN": 0.92, "HSE06": 0.92, "PBEsol": 0.86}, "shift_from_the_mean_line_of_all_its_sites_eV": {"r²SCAN": 0.7, "HSE06": 0.67, "PBEsol": 0.63}, "agreement_between_methods": "The three methods agree on the sign. They span 0.06 eV, or 7% of their mean size.", "parts_in_r²SCAN_eV": {"initial_state": 0.47, "screening": 0.45}, "alignment_and_images_included_in_r²SCAN_eV": -0.24, "reference_sites_in_r²SCAN": [{"share": 0.25, "neighbours": "2 Hf at 2.12 to 2.24 Å and 2 Zr at 2.15 to 2.26 Å", "Bader_charge_e": -1.34, "shift_from_the_mean_eV": 0.21}, {"share": 0.25, "neighbours": "2 Hf at 2.13 to 2.25 Å and 2 Zr at 2.13 to 2.26 Å", "Bader_charge_e": -1.35, "shift_from_the_mean_eV": 0.23}, {"is_this_atom's": true, "share": 0.25, "neighbours": "2 Hf at 2.04 to 2.13 Å and 1 Zr at 2.17 Å", "Bader_charge_e": -1.33, "shift_from_the_mean_eV": -0.22}, {"share": 0.25, "neighbours": "2 Zr at 2.04 to 2.16 Å and 1 Hf at 2.13 Å", "Bader_charge_e": -1.32, "shift_from_the_mean_eV": -0.22}]}], "structure_in_r²SCAN": {"shape": "One Ga lies on a 7-fold site of Hf, with 6 O at 1.93 to 2.07 Å. One Si lies 0.81 Å from a 7-fold site of Hf, with 4 O at 1.64 to 1.69 Å. Those two atoms are 3.18 Å apart.", "largest_force_eV_per_Å": 0.04, "triplet_above_the_closed_shell_at_this_structure_and_k_point_eV": 4.62, "nearest_and_most_shifted_atoms": {"columns": "atom, x, y and z (Å from the defect's middle), Bader charge (e), and initial-state shift (eV; Ga 2p, Hf 4f, O 1s, Si 2p and Zr 3d) from its own site in the perfect crystal, or for one of the defect's own atoms from its reference", "rows": ["Ga1 1.202 -1.026 0.177 +2.00 -0.08", "Si2 -1.202 1.027 -0.177 +3.18 -0.34", "O3 -2.454 0.126 -0.731 -1.52 +0.42", "O4 0.153 0.278 -0.784 -1.48 +0.47", "O5 -1.095 0.739 1.461 -1.51 +0.51", "O6 -0.902 2.442 -1.051 -1.51 +0.16", "O7 1.546 0.019 1.810 -1.32 -0.16", "O8 1.966 -2.322 -1.183 -1.34 -0.22", "O9 -0.302 -1.982 1.152 -1.33 -0.15", "O10 2.298 -2.367 1.315 -1.33 -0.13", "O11 2.745 0.035 -0.714 -1.31 -0.18", "O12 -0.788 -2.224 -1.407 -1.28 -0.63", "O13 -0.277 3.165 1.406 -1.30 -0.54", "O14 -3.127 2.721 1.298 -1.29 -0.73", "Zr15 0.685 1.597 -2.504 +2.67 -0.02", "O16 -3.474 2.880 -1.382 -1.26 -0.69", "Hf17 -4.308 4.022 0.042 +2.66 -0.45"]}, "references": {"Ga_Hf(-1)": "One Ga lies on a 7-fold site of Hf, with 6 O at 1.95 to 2.25 Å.", "Si_Hf(0)": "One Si lies between the sites, with 4 O at 1.62 to 1.71 Å and 1 Zr at 2.93 Å. A 7-fold site of Hf is empty, 1.30 Å from the Si."}, "primitive_cell_Å": ["0.0000 5.0511 0.0000", "-0.0077 0.0000 5.0781", "5.2654 0.0000 -0.0080"], "supercell_matrix": [[-2, 1, -1], [1, -2, -1], [-1, -2, 1]], "nearest_image_Å": 12.5}, "run_times": ["r²SCAN relaxation in VASP, with core levels and a triplet's single point, 3 runs (144 atoms): 773 to 1,116 s each on 16 vCPUs (AMD EPYC, Intel Xeon).", "r²SCAN relaxation of the perfect cell in VASP, with core levels (144 atoms): 273 s on 16 vCPUs (Intel Xeon).", "r²SCAN single point in VASP, and its Bader charges in critic2, 4 runs (144 atoms): 282 to 451 s each on 16 vCPUs (AMD EPYC, Intel Xeon).", "r²SCAN single points without a core hole and with each, in VASP, from a semilocal warm-up, 4 runs (144 atoms): 222 to 1,148 s each on 16 vCPUs (AMD EPYC).", "HSE06 single point without a core hole, in VASP, from a semilocal warm-up, 4 runs (144 atoms): 1,394 to 1,880 s each on 16 vCPUs (AMD EPYC, Intel Xeon).", "HSE06 single point with a core hole, in VASP, from a semilocal warm-up, 9 runs (144 atoms): 1,105 to 1,875 s each on 16 vCPUs (AMD EPYC, Intel Xeon).", "PBEsol single points without a core hole and with each, in VASP, from a semilocal warm-up, 4 runs (144 atoms): 262 to 469 s each on 16 vCPUs (AMD EPYC).", "PBEsol single point without a core hole, in VASP, from a semilocal warm-up (144 atoms): 182 s on 16 vCPUs (AMD EPYC)."]}